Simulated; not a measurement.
{"formula": "C10H16BrN3", "space_group": "Cc", "property": "spin–orbit splittings at the band edges", "method": {"name": "r²SCAN with spin–orbit coupling", "program": "dft", "known_error": "In our tests on 11 semiconductors with no atom heavier than tellurium, r²SCAN's split-off energies were typically 5% under the measured ones (in Carrier and Wei, arXiv:cond-mat/0403409), while its gaps are usually too narrow, and its spin splittings have had only one test against measurement (Sakano et al., arXiv:1205.3005)."}, "notes": ["The bands, and so the gap, were made self-consistent with spin–orbit coupling, with no atom moved.", "Coordinates of k are in the reciprocal axes of the conventional cell.", "The remaining notes are on the crystal's structure and ground state.", "In a crystal of molecules, the gap in r²SCAN+rVV10 was typically 35 to 45% narrower than by G₀W₀ in our tests."], "structure": {"cell": {"a": 10.169, "b": 11.779, "c": 10.255, "beta": 109.04}, "sites": [["C", "4a", 0, 0.0032, 0], ["C", "4a", 0.0214, 0.1658, 0.8118], ["C", "4a", 0.1217, 0.0672, 0.0294], ["C", "4a", 0.1308, 0.1489, 0.9339], ["C", "4a", 0.2275, 0.1231, 0.2798], ["C", "4a", 0.2398, 0.0497, 0.1615], ["C", "4a", 0.3538, 0.1082, 0.4078], ["C", "4a", 0.3899, 0.4795, 0.3787], ["C", "4a", 0.4005, 0.3986, 0.284], ["C", "4a", 0.4256, 0.1818, 0.646], ["H", "4a", 0.0314, 0.2281, 0.7376], ["H", "4a", 0.0427, 0.4553, 0.1267], ["H", "4a", 0.0782, 0.3996, 0.2915], ["H", "4a", 0.1333, 0.1, 0.3032], ["H", "4a", 0.2178, 0.2124, 0.2486], ["H", "4a", 0.2258, 0.1983, 0.9549], ["H", "4a", 0.2435, 0.0396, 0.6924], ["H", "4a", 0.2653, 0.2426, 0.4922], ["H", "4a", 0.2959, 0.4699, 0.8577], ["H", "4a", 0.3382, 0.0697, 0.1447], ["H", "4a", 0.318, 0.3057, 0.7041], ["H", "4a", 0.3155, 0.387, 0.1881], ["H", "4a", 0.3597, 0.0202, 0.4435], ["H", "4a", 0.4494, 0.1261, 0.3841], ["H", "4a", 0.4549, 0.2438, 0.8381], ["H", "4a", 0.4925, 0.4392, 0.073], ["N", "4a", 0.0325, 0.3903, 0.188], ["N", "4a", 0.3434, 0.1844, 0.5154], ["N", "4a", 0.4027, 0.2545, 0.7361], ["Br", "4a", 0.0963, 0.368, 0.5387]], "relaxed_in": "r²SCAN+rVV10", "starting_structure": "a measured one from the Crystallography Open Database"}, "values": {"r²SCAN_gap_without_the_coupling_eV": 4.8, "r²SCAN_gap_with_the_coupling_eV": 4.79, "valence_top_at": "zone-boundary point k = (0, 1, 0)", "conduction_bottom_at": "zone-boundary point k = (0.5, 0.5, 0)", "valence_spin_splitting_meV": 0, "valence_spin_splitting_coefficient_α_eV_Å": "under 0.05", "conduction_spin_splitting_meV": 0, "conduction_spin_splitting_coefficient_α_eV_Å": "under 0.05"}, "ground_state": {"method": "r²SCAN+rVV10", "program": "dft", "energy_above_hull_meV_per_atom": 100, "magnetic_order": "none"}, "notes_on_the_results": {"notes": ["Without the coupling, neither edge is a threefold level that lies clear of the other bands, so no split-off energy is given.", "Spins at the valence edge: the band's two branches lie within 1 meV of each other. Near the zone-boundary point k = (0, 1, 0) they have no splitting that is linear in k, or one with a coefficient under 0.05 eV Å. The fit gives about 0.019, which is too small to be resolved here.", "Spins at the conduction edge: the band's two branches lie within 1 meV of each other. Near the zone-boundary point k = (0.5, 0.5, 0) they have no splitting that is linear in k, or one with a coefficient under 0.05 eV Å."]}, "run_times": {"this_property": ["r²SCAN single point, 2 runs (60 atoms): 9 s (18 k-points) and 16 s (96 k-points) on 16 vCPUs (AMD EPYC).", "r²SCAN single point with band energies, 2 runs (60 atoms, 18 k-points): 19 s (bands at 30 k-points) and 30 s (bands at 48 k-points) on 16 vCPUs (AMD EPYC).", "r²SCAN+SOC single point with band energies (60 atoms, 18 k-points, with a search for the band edges over many further k-points): 89 s on 16 vCPUs (AMD EPYC).", "Together these used 43 vCPU-minutes."]}}